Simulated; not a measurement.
{"formula": "NaMnF3", "space_group": "Pnma", "property": "the elastic constants, and the bulk, shear and Young's moduli", "method": {"name": "small strains, starting from the crystal as relaxed in rVV10", "program": "VASP 6.6.1", "run_in": "rVV10", "as_run": ["VASP strained the relaxed crystal, in rVV10."], "in_general": "The cell is strained slightly along each independent direction, its atoms are relaxed, and the elastic constants are read from the stresses, in the ground state's own method and magnetic order. The moduli are Hill's means for a dense polycrystal at 0 K. They say how a perfect crystal gives at first, and nothing of when it yields or breaks. Our DFT code, VASP or ABINIT gives the forces and stresses, and our own scripts fit the constants to them. Outside our DFT code they also relax the atoms, and they correct VASP's stress for its cutoff."}, "notes": ["VASP strained the relaxed crystal, in rVV10."], "structure": {"cell": {"a": 5.777, "b": 8.008, "c": 5.533}, "sites": [["Na", "4c", 0.0604, 0.25, 0.5173], ["Mn", "4a", 0, 0, 0], ["F", "4c", 0.4447, 0.25, 0.3772], ["F", "8d", 0.1952, 0.5646, 0.3098]], "relaxed_in": "rVV10", "starting_structure": "a measured one from the Crystallography Open Database"}, "values": {"bulk_modulus_in_GPa": 66, "shear_modulus_in_GPa": 25, "Young's_modulus_in_GPa": 67}, "notes_on_the_results": {"notes": ["Elastic constants in GPa (atoms relaxed under strains of about 1%, x along a and y in the plane of a and b): C₁₁ = 118, C₁₂ = 46.7, C₁₃ = 55.6, C₂₂ = 100, C₂₃ = 41.7, C₃₃ = 91.4, C₄₄ = 19.9, C₅₅ = 27.3, C₆₆ = 25.3.", "A polycrystal, by Hill's mean: bulk modulus 65.7 GPa, shear modulus 25.2 GPa, Young's modulus 67.1 GPa, Poisson's ratio 0.33."]}, "run_times": {"this_calculation": ["The learned potential PET-OMat, finite-difference Hessian to precondition DFT's relaxation, 7 runs (20 atoms): 14 to 15 s each on 4 vCPUs (AMD EPYC), summing to 99 s.", "VASP, rVV10 relaxation in a fixed cell for the elastic constants, 7 runs (20 atoms, 72 k-points, spin-polarised): from 5.6 min (2 steps) to 18 min (3 steps) on 32 vCPUs, summing to 69 min.", "Together these used 37 vCPU-hours."]}}